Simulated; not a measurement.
{"formula": "C4H3BrClN3", "space_group": "P2_1/c", "property": "effective masses", "method": {"name": "r²SCAN+rVV10 without spin–orbit coupling or phonons, as the bare bands' conductivity masses, averaged over each edge's carriers at 300 K", "program": "The DFT code and BoltzTraP2 26.3.1"}, "notes": ["A carrier's mass is the harmonic mean over directions.", "The distance to the next band is the least at one k-point, among the states within 0.1 eV of the edge.", "Coordinates of k are in the reciprocal axes of the conventional cell.", "The remaining notes are on the crystal's structure and ground state.", "In a crystal of molecules, the gap in r²SCAN+rVV10 was typically 35 to 45% narrower than by G₀W₀ in our tests."], "values": {"electron_mass_mₑ": 3.8, "electron_masses_by_direction_mₑ": {"at 5° from the normal to the bc plane": 1.4, "along b": 20, "at 5° from c": 25}, "electron_density_of_states_mass_mₑ": 7.6, "effective_density_of_conduction_states_at_300_K_per_cm3": 5.3e+20, "conduction_bottom_at": "near k = (0.5, 0.25, 0)", "distance_to_the_next_conduction_band_eV": 0.0, "hole_mass_mₑ": 4.1, "hole_masses_by_direction_mₑ": {"along b": 2.3, "at 23° from a": 4.7, "along [101]": 12}, "hole_density_of_states_mass_mₑ": 4.0, "effective_density_of_valence_states_at_300_K_per_cm3": 2e+20, "valence_top_at": "Γ", "distance_to_the_next_valence_band_eV": 0.0}, "structure": {"cell": {"a": 6.004, "b": 7.768, "c": 13.279, "beta": 90.47}, "sites": [["C", "4e", 0.0143, 0.2409, 0.1795], ["C", "4e", 0.0143, 0.7437, 0.9225], ["C", "4e", 0.2075, 0.6588, 0.9596], ["C", "4e", 0.3082, 0.6221, 0.7962], ["H", "4e", 0.1619, 0.1802, 0.2106], ["H", "4e", 0.1672, 0.6964, 0.1119], ["H", "4e", 0.392, 0.5666, 0.0754], ["N", "4e", 0.136, 0.6992, 0.7539], ["N", "4e", 0.2526, 0.6352, 0.0565], ["N", "4e", 0.3536, 0.5953, 0.8918], ["Br", "4e", 0.2037, 0.1778, 0.9875], ["Cl", "4e", 0.4904, 0.0433, 0.7863]], "relaxed_in": "r²SCAN+rVV10", "starting_structure": "a measured one from the Crystallography Open Database"}, "ground_state": {"method": "r²SCAN+rVV10", "program": "dft", "energy_above_hull_meV_per_atom": 211, "magnetic_order": "none"}, "notes_on_the_results": {"notes": ["The remaining notes are on the crystal's structure and ground state.", "Its volume ends 6% smaller than in the measured structure from which it began. The calculation leaves out thermal and zero-point expansion."], "on_the_method": {"known_error": "We have no test on crystals of molecules or on bands as narrow as its electrons' and holes', whose masses depend strongly on the functional, and whose real carriers often hop as small polarons."}}, "run_times": {"this_property": ["r²SCAN+rVV10 single point with band energies, 7 runs (48 atoms, 18 k-points): from 5 s (bands at 1 k-point) to 54 s (bands at 320 k-points) on 16 vCPUs, summing to 3.5 min.", "BoltzTraP2, band interpolation and Boltzmann transport (48 atoms, 8 bands, 585 irreducible k-points): 15 s on 4 vCPUs (Intel Xeon).", "Together these used 58 vCPU-minutes."]}}